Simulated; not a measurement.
{"material": "amorphous Be₀.₆Ta₀.₄O₁.₆ on 4H-SiC", "family": "amorphous insulators on GaN and silicon carbide", "design": {"channel": "4H-SiC", "host": "Be", "guest": "Ta", "share": 0.4, "nitrogen": 0}, "what": "one periodic stack of amorphous Be₀.₆Ta₀.₄O₁.₆ and 4H-SiC(0001), with two interfaces", "formula": "Be24Ta16C120H24O76Si120", "method": "Quenched from the melt with the learned potential PET-MAD, and partly relaxed in r²SCAN with the channel's inner planes held. The barriers use this stack's line-up, HSE06 edges for the channel, and dielectric-dependent PBE0 edges for the vibrating glass. The channel is two mirrored halves, whose backs are capped with hydrogen and face each other across a gap.", "check_against_measurements": {"summary": "Barriers for holes were compared with 18 photoemission values from three groups, mostly of simple oxides on GaN. A change of insulator within one group's values was 0.63 eV off, against 1.03 eV for predicting no change, but among the metal oxides alone it was hardly better than predicting no change. Barriers for electrons failed the same check (1.6 eV off, no better than no change), and oxynitrides, the interface's own dipole and the other properties are unchecked.", "properties": {"barrier for holes": {"bar": "missed, with an error in a change of 0.63 eV, where 0.5 was allowed and predicting no change gives 1.03", "least_change_taken_as_resolved": "0.65 eV"}}, "failed": {"barrier for electrons": "an error in a change of 1.63 eV, against a bar of 0.50 and 1.60 for predicting no change"}}, "known_limit": "Against 12 measured cases on GaN and SiC, ten of this method's conduction edges were within about 0.8 eV, as often high as low. MgO's was about 3 eV too low, and that of an oxide of Al and Ti 1.5 eV too high. So a change in the barrier for electrons between insulators was no better than predicting none.", "caveats": ["By our own rule, a cell is partly crystallised if its cations' strongest Bragg peak is over half a perfect crystal's. Glassy ones have 0.15 to 0.4 of it, and some lie between.", "The hybrid's gaps of these glasses can miss those of real films by about 2 eV either way. Silica's is 9.9 eV against a measured 8.9 (Afanas'ev and Stesmans, 2000), and MgO's barriers on GaN are 2.3 eV for holes and 0.1 for electrons, against a measured 1.2 and 2.8 (Supardan and colleagues, 2019)."], "quench_ps": 13.8, "partly_crystallised": false, "strongest_bragg_peak_of_the_cations": 0.212, "barriers_ev": {"electrons": 0.317, "holes": 2.768}, "r2scan_gap_at_one_k_point_ev": 2.436, "largest_force_left_ev_angstrom": 0.098, "structure_from_learned_potential": {"lattice_angstrom": [[9.228, 5.328, 0.0], [-9.228, 5.328, 0.0], [0.0, 0.0, 43.654]], "sites_fractional": [["Si", 0.9954, 0.5, 0.6284], ["Si", 0.1656, 0.8303, 0.6267], ["Si", 0.0043, 0.9996, 0.6289], ["Si", 0.1636, 0.3344, 0.6269], ["Si", 0.328, 0.6653, 0.6282], ["Si", 0.3312, 0.179, 0.6306], ["Si", 0.5041, 0.5142, 0.6293], ["Si", 0.6642, 0.8373, 0.629], ["Si", 0.4967, 0.0007, 0.6266], ["Si", 0.6631, 0.3354, 0.6261], ["Si", 0.8354, 0.6718, 0.6276], ["Si", 0.8292, 0.17, 0.6285], ["C", 0.1628, 0.6637, 0.6127], ["C", 0.3305, 0.006, 0.6152], ["C", 0.165, 0.1689, 0.6134], ["C", 0.3326, 0.5015, 0.6137], ["C", 0.4967, 0.8324, 0.6133], ["C", 0.4986, 0.3408, 0.6146], ["C", 0.6702, 0.6744, 0.6136], ["C", 0.8342, 0.0036, 0.6156], ["C", 0.6645, 0.1684, 0.6126], ["C", 0.8319, 0.5024, 0.6134], ["C", 0.0012, 0.8342, 0.6122], ["C", 0.996, 0.3347, 0.614], ["Si", 0.1656, 0.6656, 0.5699], ["Si", 0.3325, 0.0017, 0.5709], ["Si", 0.1666, 0.1666, 0.5704], ["Si", 0.3336, 0.5003, 0.5704], ["Si", 0.4994, 0.8326, 0.5703], ["Si", 0.4991, 0.3347, 0.5707], ["Si", 0.6673, 0.6683, 0.5704], ["Si", 0.8335, 0.0005, 0.5711], ["Si", 0.6665, 0.1668, 0.5698], ["Si", 0.8336, 0.5009, 0.5701], ["Si", 0.0001, 0.8335, 0.5699], ["Si", 0.999, 0.3335, 0.5703], ["C", 0.1667, 0.5, 0.5558], ["C", 0.3333, 0.8333, 0.5558], ["C", 0.1667, 1.0, 0.5558], ["C", 0.3333, 0.3333, 0.5558], ["C", 0.5, 0.6667, 0.5558], ["C", 0.5, 0.1667, 0.5558], ["C", 0.6667, 0.5, 0.5558], ["C", 0.8333, 0.8333, 0.5558], ["C", 0.6667, 1.0, 0.5558], ["C", 0.8333, 0.3333, 0.5558], ["C", 0.0, 0.6667, 0.5558], ["C", 0.0, 0.1667, 0.5558], ["Si", 0.1667, 0.5, 0.5124], ["Si", 0.3333, 0.8333, 0.5124], ["Si", 0.1667, 1.0, 0.5124], ["Si", 0.3333, 0.3333, 0.5124], ["Si", 0.5, 0.6667, 0.5124], ["Si", 0.5, 0.1667, 0.5124], ["Si", 0.6667, 0.5, 0.5124], ["Si", 0.8333, 0.8333, 0.5124], ["Si", 0.6667, 1.0, 0.5124], ["Si", 0.8333, 0.3333, 0.5124], ["Si", 0.0, 0.6667, 0.5124], ["Si", 0.0, 0.1667, 0.5124], ["C", 0.1667, 0.6667, 0.498], ["C", 0.3333, 0.0, 0.498], ["C", 0.1667, 0.1667, 0.498], ["C", 0.3333, 0.5, 0.498], ["C", 0.5, 0.8333, 0.498], ["C", 0.5, 0.3333, 0.498], ["C", 0.6667, 0.6667, 0.498], ["C", 0.8333, 0.0, 0.498], ["C", 0.6667, 0.1667, 0.498], ["C", 0.8333, 0.5, 0.498], ["C", 0.0, 0.8333, 0.498], ["C", 0.0, 0.3333, 0.498], ["Si", 0.1667, 0.6667, 0.4547], ["Si", 0.3333, 0.0, 0.4547], ["Si", 0.1667, 0.1667, 0.4547], ["Si", 0.3333, 0.5, 0.4547], ["Si", 0.5, 0.8333, 0.4547], ["Si", 0.5, 0.3333, 0.4547], ["Si", 0.6667, 0.6667, 0.4547], ["Si", 0.8333, 0.0, 0.4547], ["Si", 0.6667, 0.1667, 0.4547], ["Si", 0.8333, 0.5, 0.4547], ["Si", 0.0, 0.8333, 0.4547], ["Si", 0.0, 0.3333, 0.4547], ["C", 1.0, 0.5, 0.4404], ["C", 0.1667, 0.8333, 0.4404], ["C", 0.0, 0.0, 0.4404], ["C", 0.1667, 0.3333, 0.4404], ["C", 0.3333, 0.6667, 0.4404], ["C", 0.3333, 0.1667, 0.4404], ["C", 0.5, 0.5, 0.4404], ["C", 0.6667, 0.8333, 0.4404], ["C", 0.5, 1.0, 0.4404], ["C", 0.6667, 0.3333, 0.4404], ["C", 0.8333, 0.6667, 0.4404], ["C", 0.8333, 0.1667, 0.4404], ["Si", 1.0, 0.5, 0.397], ["Si", 0.1667, 0.8333, 0.397], ["Si", 0.0, 0.0, 0.397], ["Si", 0.1667, 0.3333, 0.397], ["Si", 0.3333, 0.6667, 0.397], ["Si", 0.3333, 0.1667, 0.397], ["Si", 0.5, 0.5, 0.397], ["Si", 0.6667, 0.8333, 0.397], ["Si", 0.5, 1.0, 0.397], ["Si", 0.6667, 0.3333, 0.397], ["Si", 0.8333, 0.6667, 0.397], ["Si", 0.8333, 0.1667, 0.397], ["C", 0.1667, 0.6667, 0.3826], ["C", 0.3333, 0.0, 0.3826], ["C", 0.1667, 0.1667, 0.3826], ["C", 0.3333, 0.5, 0.3826], ["C", 0.5, 0.8333, 0.3826], ["C", 0.5, 0.3333, 0.3826], ["C", 0.6667, 0.6667, 0.3826], ["C", 0.8333, 0.0, 0.3826], ["C", 0.6667, 0.1667, 0.3826], ["C", 0.8333, 0.5, 0.3826], ["C", 0.0, 0.8333, 0.3826], ["C", 0.0, 0.3333, 0.3826], ["H", 0.1667, 0.6667, 0.3581], ["H", 0.3333, 0.0, 0.3581], ["H", 0.1667, 0.1667, 0.3581], ["H", 0.3333, 0.5, 0.3581], ["H", 0.5, 0.8333, 0.3581], ["H", 0.5, 0.3333, 0.3581], ["H", 0.6667, 0.6667, 0.3581], ["H", 0.8333, 0.0, 0.3581], ["H", 0.6667, 0.1667, 0.3581], ["H", 0.8333, 0.5, 0.3581], ["H", 0.0, 0.8333, 0.3581], ["H", 0.0, 0.3333, 0.3581], ["Si", 0.9977, 0.5005, 0.9996], ["Si", 0.1677, 0.8369, 0.0004], ["Si", 0.9978, 0.9982, 0.9996], ["Si", 0.1612, 0.3328, 0.9989], ["Si", 0.3334, 0.6695, 0.9996], ["Si", 0.3341, 0.1683, 0.0021], ["Si", 0.4999, 0.5001, 0.9967], ["Si", 0.6638, 0.8361, 1.0], ["Si", 0.4973, 0.9998, 0.0016], ["Si", 0.6689, 0.3393, 0.0004], ["Si", 0.8368, 0.6711, 0.999], ["Si", 0.8323, 0.17, 0.0007], ["C", 0.1656, 0.6676, 0.0135], ["C", 0.3326, 0.0006, 0.016], ["C", 0.164, 0.1672, 0.0137], ["C", 0.3327, 0.5001, 0.0124], ["C", 0.4988, 0.8342, 0.0155], ["C", 0.5011, 0.3373, 0.0143], ["C", 0.6669, 0.6684, 0.0123], ["C", 0.8325, 0.0015, 0.0139], ["C", 0.6648, 0.1689, 0.0142], ["C", 0.8348, 0.505, 0.0147], ["C", 0.0003, 0.8347, 0.0146], ["C", 0.9988, 0.3358, 0.015], ["Si", 0.1664, 0.6666, 0.0572], ["Si", 0.3331, 0.9998, 0.0584], ["Si", 0.1657, 0.1667, 0.0574], ["Si", 0.3334, 0.4999, 0.0566], ["Si", 0.4997, 0.8332, 0.058], ["Si", 0.5005, 0.3347, 0.0575], ["Si", 0.6666, 0.6665, 0.0567], ["Si", 0.8333, 0.0001, 0.0574], ["Si", 0.6663, 0.1673, 0.0576], ["Si", 0.8338, 0.5013, 0.0576], ["Si", 0.9998, 0.8333, 0.0577], ["Si", 0.0001, 0.3341, 0.0577], ["C", 0.1667, 0.5, 0.072], ["C", 0.3333, 0.8333, 0.072], ["C", 0.1667, 1.0, 0.072], ["C", 0.3333, 0.3333, 0.072], ["C", 0.5, 0.6667, 0.072], ["C", 0.5, 0.1667, 0.072], ["C", 0.6667, 0.5, 0.072], ["C", 0.8333, 0.8333, 0.072], ["C", 0.6667, 1.0, 0.072], ["C", 0.8333, 0.3333, 0.072], ["C", 0.0, 0.6667, 0.072], ["C", 0.0, 0.1667, 0.072], ["Si", 0.1667, 0.5, 0.1154], ["Si", 0.3333, 0.8333, 0.1154], ["Si", 0.1667, 1.0, 0.1154], ["Si", 0.3333, 0.3333, 0.1154], ["Si", 0.5, 0.6667, 0.1154], ["Si", 0.5, 0.1667, 0.1154], ["Si", 0.6667, 0.5, 0.1154], ["Si", 0.8333, 0.8333, 0.1154], ["Si", 0.6667, 1.0, 0.1154], ["Si", 0.8333, 0.3333, 0.1154], ["Si", 0.0, 0.6667, 0.1154], ["Si", 0.0, 0.1667, 0.1154], ["C", 0.1667, 0.6667, 0.1298], ["C", 0.3333, 0.0, 0.1298], ["C", 0.1667, 0.1667, 0.1298], ["C", 0.3333, 0.5, 0.1298], ["C", 0.5, 0.8333, 0.1298], ["C", 0.5, 0.3333, 0.1298], ["C", 0.6667, 0.6667, 0.1298], ["C", 0.8333, 0.0, 0.1298], ["C", 0.6667, 0.1667, 0.1298], ["C", 0.8333, 0.5, 0.1298], ["C", 0.0, 0.8333, 0.1298], ["C", 0.0, 0.3333, 0.1298], ["Si", 0.1667, 0.6667, 0.173], ["Si", 0.3333, 0.0, 0.173], ["Si", 0.1667, 0.1667, 0.173], ["Si", 0.3333, 0.5, 0.173], ["Si", 0.5, 0.8333, 0.173], ["Si", 0.5, 0.3333, 0.173], ["Si", 0.6667, 0.6667, 0.173], ["Si", 0.8333, 0.0, 0.173], ["Si", 0.6667, 0.1667, 0.173], ["Si", 0.8333, 0.5, 0.173], ["Si", 0.0, 0.8333, 0.173], ["Si", 0.0, 0.3333, 0.173], ["C", 1.0, 0.5, 0.1873], ["C", 0.1667, 0.8333, 0.1873], ["C", 0.0, 0.0, 0.1873], ["C", 0.1667, 0.3333, 0.1873], ["C", 0.3333, 0.6667, 0.1873], ["C", 0.3333, 0.1667, 0.1873], ["C", 0.5, 0.5, 0.1873], ["C", 0.6667, 0.8333, 0.1873], ["C", 0.5, 1.0, 0.1873], ["C", 0.6667, 0.3333, 0.1873], ["C", 0.8333, 0.6667, 0.1873], ["C", 0.8333, 0.1667, 0.1873], ["Si", 1.0, 0.5, 0.2307], ["Si", 0.1667, 0.8333, 0.2307], ["Si", 0.0, 0.0, 0.2307], ["Si", 0.1667, 0.3333, 0.2307], ["Si", 0.3333, 0.6667, 0.2307], ["Si", 0.3333, 0.1667, 0.2307], ["Si", 0.5, 0.5, 0.2307], ["Si", 0.6667, 0.8333, 0.2307], ["Si", 0.5, 1.0, 0.2307], ["Si", 0.6667, 0.3333, 0.2307], ["Si", 0.8333, 0.6667, 0.2307], ["Si", 0.8333, 0.1667, 0.2307], ["C", 0.1667, 0.6667, 0.2452], ["C", 0.3333, 0.0, 0.2452], ["C", 0.1667, 0.1667, 0.2452], ["C", 0.3333, 0.5, 0.2452], ["C", 0.5, 0.8333, 0.2452], ["C", 0.5, 0.3333, 0.2452], ["C", 0.6667, 0.6667, 0.2452], ["C", 0.8333, 0.0, 0.2452], ["C", 0.6667, 0.1667, 0.2452], ["C", 0.8333, 0.5, 0.2452], ["C", 0.0, 0.8333, 0.2452], ["C", 0.0, 0.3333, 0.2452], ["H", 0.1667, 0.6667, 0.2697], ["H", 0.3333, 0.0, 0.2697], ["H", 0.1667, 0.1667, 0.2697], ["H", 0.3333, 0.5, 0.2697], ["H", 0.5, 0.8333, 0.2697], ["H", 0.5, 0.3333, 0.2697], ["H", 0.6667, 0.6667, 0.2697], ["H", 0.8333, 0.0, 0.2697], ["H", 0.6667, 0.1667, 0.2697], ["H", 0.8333, 0.5, 0.2697], ["H", 0.0, 0.8333, 0.2697], ["H", 0.0, 0.3333, 0.2697], ["Be", 0.5342, 0.6362, 0.7804], ["Ta", 0.1353, 0.946, 0.736], ["O", 0.6451, 0.8403, 0.9626], ["Ta", 0.1041, 0.791, 0.812], ["O", 0.0057, 0.8013, 0.7105], ["Ta", 0.98, 0.2929, 0.9331], ["O", 0.9856, 0.4936, 0.6678], ["O", 0.4723, 0.1489, 0.8109], ["Ta", 0.8078, 0.3691, 0.6944], ["Ta", 0.2842, 0.4516, 0.8815], ["O", 0.2082, 0.1443, 0.725], ["O", 0.6233, 0.1645, 0.7104], ["O", 0.7392, 0.7223, 0.8442], ["O", 0.4884, 0.8345, 0.7115], ["O", 0.1436, 0.4392, 0.9068], ["O", 0.7886, 0.0135, 0.7205], ["Be", 0.3164, 0.8166, 0.8471], ["O", 0.9679, 0.9616, 0.7503], ["O", 0.663, 0.0673, 0.8142], ["O", 0.514, 0.7316, 0.806], ["Be", 0.5361, 0.9982, 0.8854], ["O", 0.4785, 0.8761, 0.8578], ["O", 0.4565, 0.6797, 0.9043], ["O", 0.4781, 0.1834, 0.916], ["Ta", 0.9689, 0.8559, 0.9273], ["O", 0.7843, 0.9634, 0.8611], ["O", 0.4115, 0.3938, 0.8991], ["O", 0.3869, 0.9025, 0.9111], ["O", 0.8621, 0.364, 0.9118], ["O", 0.3279, 0.1517, 0.8611], ["Be", 0.0236, 0.7394, 0.8742], ["O", 0.6718, 0.3408, 0.6634], ["Ta", 0.7669, 0.5906, 0.8228], ["Ta", 0.4986, 0.8267, 0.9352], ["Be", 0.9873, 0.2749, 0.7397], ["O", 0.6305, 0.4114, 0.8446], ["O", 0.6913, 0.3658, 0.9635], ["O", 0.1664, 0.9948, 0.9157], ["O", 0.1971, 0.6708, 0.7162], ["O", 0.4131, 0.4553, 0.7127], ["Be", 0.5784, 0.1237, 0.8307], ["O", 0.8372, 0.1812, 0.9637], ["O", 0.1479, 0.7992, 0.6642], ["O", 0.0243, 0.9797, 0.6652], ["O", 0.9507, 0.6386, 0.8441], ["Ta", 0.5396, 0.322, 0.7858], ["O", 0.5032, 0.4957, 0.9597], ["Be", 0.8806, 0.4147, 0.7638], ["O", 0.2551, 0.7378, 0.8154], ["Ta", 0.5115, 0.2787, 0.8786], ["O", 0.8104, 0.8517, 0.9084], ["O", 0.5989, 0.5344, 0.7917], ["O", 0.1548, 0.3278, 0.6641], ["O", 0.5811, 0.1476, 0.8663], ["Ta", 0.6819, 0.911, 0.8229], ["O", 0.1946, 0.8367, 0.8609], ["O", 0.8582, 0.6906, 0.6647], ["Be", 0.3187, 0.1395, 0.8229], ["Ta", 0.25, 0.2998, 0.6982], ["Be", 0.1053, 0.3963, 0.7824], ["O", 0.7472, 0.3952, 0.7852], ["O", 0.6434, 0.9816, 0.9084], ["Ta", 0.6507, 0.0122, 0.6926], ["O", 0.5219, 0.5634, 0.6651], ["O", 0.3389, 0.1582, 0.9654], ["O", 0.162, 0.9862, 0.8226], ["O", 0.3296, 0.2173, 0.6675], ["O", 0.506, 0.9997, 0.6632], ["O", 0.0103, 0.2284, 0.7726], ["O", 0.9838, 0.4909, 0.9619], ["O", 0.0005, 0.8818, 0.8734], ["O", 0.0524, 0.4957, 0.7673], ["Be", 0.5239, 0.4591, 0.9277], ["O", 0.8108, 0.1753, 0.6669], ["Be", 0.832, 0.6703, 0.7013], ["O", 0.3453, 0.2803, 0.8042], ["O", 0.6557, 0.8518, 0.667], ["Be", 0.3333, 0.6332, 0.8145], ["Be", 0.1366, 0.5269, 0.7341], ["O", 0.5123, 0.6597, 0.7473], ["Be", 0.4513, 0.7345, 0.8724], ["O", 0.133, 0.3758, 0.7226], ["Be", 0.7938, 0.0008, 0.8979], ["Be", 0.0189, 0.8329, 0.674], ["Be", 0.4737, 0.1266, 0.7249], ["Be", 0.2658, 0.3557, 0.8167], ["O", 0.4871, 0.2445, 0.7481], ["O", 0.9146, 0.7026, 0.7928], ["O", 0.9836, 0.9723, 0.9622], ["Ta", 0.8266, 0.4928, 0.9329], ["O", 0.4813, 0.9859, 0.9639], ["O", 0.8283, 0.9548, 0.7966], ["O", 0.2508, 0.4741, 0.7997], ["O", 0.2044, 0.322, 0.8504], ["O", 0.7377, 0.7411, 0.7136], ["Ta", 0.5349, 0.6685, 0.7049], ["Be", 0.8408, 0.8522, 0.8694], ["Be", 0.9448, 0.0614, 0.7744], ["O", 0.9375, 0.1402, 0.9089], ["O", 0.1763, 0.8551, 0.963], ["Be", 0.1725, 0.6653, 0.6798], ["O", 0.871, 0.3224, 0.7328], ["O", 0.6581, 0.4619, 0.9099], ["Ta", 0.3295, 0.0158, 0.9372], ["O", 0.1688, 0.8704, 0.7716], ["O", 0.3332, 0.9714, 0.7226], ["O", 0.1336, 0.3207, 0.9619], ["O", 0.3038, 0.6574, 0.665], ["O", 0.856, 0.6777, 0.9603], ["Be", 0.3362, 0.8235, 0.7182], ["O", 0.348, 0.69, 0.9624], ["Be", 0.8334, 0.9016, 0.7277], ["O", 0.9652, 0.6792, 0.9094], ["O", 0.8007, 0.5161, 0.7131], ["O", 0.3442, 0.6078, 0.8526], ["Be", 0.1683, 0.9803, 0.8614]]}, "structure_after_r2scan": {"lattice_angstrom": [[9.228, 5.328, 0.0], [-9.228, 5.328, 0.0], [0.0, 0.0, 43.654]], "sites_fractional": [["Si", 0.996, 0.4984, 0.628], ["Si", 0.1674, 0.8289, 0.6268], ["Si", 0.0057, 0.9987, 0.6287], ["Si", 0.1653, 0.3328, 0.6267], ["Si", 0.3296, 0.6648, 0.6278], ["Si", 0.3321, 0.1767, 0.6301], ["Si", 0.506, 0.5127, 0.6293], ["Si", 0.6669, 0.837, 0.6281], ["Si", 0.4994, 0.9997, 0.6266], ["Si", 0.6638, 0.3335, 0.6262], ["Si", 0.8364, 0.6708, 0.6274], ["Si", 0.8313, 0.1685, 0.6277], ["C", 0.1637, 0.6626, 0.6126], ["C", 0.3327, 0.0043, 0.6154], ["C", 0.1659, 0.1674, 0.6131], ["C", 0.3343, 0.5007, 0.6139], ["C", 0.4982, 0.8317, 0.6131], ["C", 0.5001, 0.3396, 0.6146], ["C", 0.6712, 0.673, 0.6135], ["C", 0.8364, 0.0029, 0.615], ["C", 0.6657, 0.1674, 0.6125], ["C", 0.8322, 0.501, 0.6135], ["C", 0.0027, 0.8333, 0.6123], ["C", 0.998, 0.334, 0.6139], ["Si", 0.1656, 0.6653, 0.5698], ["Si", 0.3328, 0.0013, 0.5709], ["Si", 0.1666, 0.1663, 0.5702], ["Si", 0.334, 0.5001, 0.5705], ["Si", 0.4996, 0.8324, 0.5701], ["Si", 0.4994, 0.3346, 0.5707], ["Si", 0.6675, 0.6679, 0.5702], ["Si", 0.8342, 0.0005, 0.5707], ["Si", 0.6666, 0.1666, 0.5697], ["Si", 0.8336, 0.5006, 0.5701], ["Si", 0.0004, 0.8333, 0.5698], ["Si", 0.9993, 0.3334, 0.5702], ["C", 0.1667, 0.5, 0.5558], ["C", 0.3333, 0.8333, 0.5558], ["C", 0.1667, 1.0, 0.5558], ["C", 0.3333, 0.3333, 0.5558], ["C", 0.5, 0.6667, 0.5558], ["C", 0.5, 0.1667, 0.5558], ["C", 0.6667, 0.5, 0.5558], ["C", 0.8333, 0.8333, 0.5558], ["C", 0.6667, 1.0, 0.5558], ["C", 0.8333, 0.3333, 0.5558], ["C", 0.0, 0.6667, 0.5558], ["C", 0.0, 0.1667, 0.5558], ["Si", 0.1667, 0.5, 0.5124], ["Si", 0.3333, 0.8333, 0.5124], ["Si", 0.1667, 1.0, 0.5124], ["Si", 0.3333, 0.3333, 0.5124], ["Si", 0.5, 0.6667, 0.5124], ["Si", 0.5, 0.1667, 0.5124], ["Si", 0.6667, 0.5, 0.5124], ["Si", 0.8333, 0.8333, 0.5124], ["Si", 0.6667, 1.0, 0.5124], ["Si", 0.8333, 0.3333, 0.5124], ["Si", 0.0, 0.6667, 0.5124], ["Si", 0.0, 0.1667, 0.5124], ["C", 0.1667, 0.6667, 0.498], ["C", 0.3333, 0.0, 0.498], ["C", 0.1667, 0.1667, 0.498], ["C", 0.3333, 0.5, 0.498], ["C", 0.5, 0.8333, 0.498], ["C", 0.5, 0.3333, 0.498], ["C", 0.6667, 0.6667, 0.498], ["C", 0.8333, 0.0, 0.498], ["C", 0.6667, 0.1667, 0.498], ["C", 0.8333, 0.5, 0.498], ["C", 0.0, 0.8333, 0.498], ["C", 0.0, 0.3333, 0.498], ["Si", 0.1667, 0.6667, 0.4547], ["Si", 0.3333, 0.0, 0.4547], ["Si", 0.1667, 0.1667, 0.4547], ["Si", 0.3333, 0.5, 0.4547], ["Si", 0.5, 0.8333, 0.4547], ["Si", 0.5, 0.3333, 0.4547], ["Si", 0.6667, 0.6667, 0.4547], ["Si", 0.8333, 0.0, 0.4547], ["Si", 0.6667, 0.1667, 0.4547], ["Si", 0.8333, 0.5, 0.4547], ["Si", 0.0, 0.8333, 0.4547], ["Si", 0.0, 0.3333, 0.4547], ["C", 1.0, 0.5, 0.4404], ["C", 0.1667, 0.8333, 0.4404], ["C", 0.0, 0.0, 0.4404], ["C", 0.1667, 0.3333, 0.4404], ["C", 0.3333, 0.6667, 0.4404], ["C", 0.3333, 0.1667, 0.4404], ["C", 0.5, 0.5, 0.4404], ["C", 0.6667, 0.8333, 0.4404], ["C", 0.5, 1.0, 0.4404], ["C", 0.6667, 0.3333, 0.4404], ["C", 0.8333, 0.6667, 0.4404], ["C", 0.8333, 0.1667, 0.4404], ["Si", 1.0, 0.5, 0.397], ["Si", 0.1667, 0.8333, 0.397], ["Si", 0.0, 0.0, 0.397], ["Si", 0.1667, 0.3333, 0.397], ["Si", 0.3333, 0.6667, 0.397], ["Si", 0.3333, 0.1667, 0.397], ["Si", 0.5, 0.5, 0.397], ["Si", 0.6667, 0.8333, 0.397], ["Si", 0.5, 1.0, 0.397], ["Si", 0.6667, 0.3333, 0.397], ["Si", 0.8333, 0.6667, 0.397], ["Si", 0.8333, 0.1667, 0.397], ["C", 0.1667, 0.6667, 0.3826], ["C", 0.3333, 0.0, 0.3826], ["C", 0.1667, 0.1667, 0.3826], ["C", 0.3333, 0.5, 0.3826], ["C", 0.5, 0.8333, 0.3826], ["C", 0.5, 0.3333, 0.3826], ["C", 0.6667, 0.6667, 0.3826], ["C", 0.8333, 0.0, 0.3826], ["C", 0.6667, 0.1667, 0.3826], ["C", 0.8333, 0.5, 0.3826], ["C", 0.0, 0.8333, 0.3826], ["C", 0.0, 0.3333, 0.3826], ["H", 0.1667, 0.6667, 0.3581], ["H", 0.3333, 0.0, 0.3581], ["H", 0.1667, 0.1667, 0.3581], ["H", 0.3333, 0.5, 0.3581], ["H", 0.5, 0.8333, 0.3581], ["H", 0.5, 0.3333, 0.3581], ["H", 0.6667, 0.6667, 0.3581], ["H", 0.8333, 0.0, 0.3581], ["H", 0.6667, 0.1667, 0.3581], ["H", 0.8333, 0.5, 0.3581], ["H", 0.0, 0.8333, 0.3581], ["H", 0.0, 0.3333, 0.3581], ["Si", 0.998, 0.4965, 0.9998], ["Si", 0.1669, 0.8327, 0.0006], ["Si", 0.998, 0.9945, 0.9998], ["Si", 0.1613, 0.329, 0.9989], ["Si", 0.333, 0.6651, 0.9999], ["Si", 0.3345, 0.1647, 0.0017], ["Si", 0.5, 0.4959, 0.9965], ["Si", 0.6641, 0.8319, 0.0003], ["Si", 0.4975, 0.9955, 0.0019], ["Si", 0.6686, 0.3353, 0.0006], ["Si", 0.8367, 0.6667, 0.9994], ["Si", 0.832, 0.166, 0.0007], ["C", 0.1656, 0.6644, 0.0135], ["C", 0.3325, 0.9974, 0.0158], ["C", 0.1649, 0.164, 0.0135], ["C", 0.3326, 0.4965, 0.0122], ["C", 0.4989, 0.8304, 0.0155], ["C", 0.5007, 0.3334, 0.0141], ["C", 0.6669, 0.6646, 0.0123], ["C", 0.8327, 0.9983, 0.0138], ["C", 0.6648, 0.1653, 0.0141], ["C", 0.8348, 0.5012, 0.0148], ["C", 0.0001, 0.8312, 0.0147], ["C", 0.9988, 0.3321, 0.0149], ["Si", 0.1663, 0.666, 0.0573], ["Si", 0.333, 0.9993, 0.0583], ["Si", 0.1659, 0.1662, 0.0573], ["Si", 0.3333, 0.4991, 0.0566], ["Si", 0.4997, 0.8326, 0.0581], ["Si", 0.5003, 0.334, 0.0574], ["Si", 0.6665, 0.6658, 0.0568], ["Si", 0.8333, 0.9996, 0.0574], ["Si", 0.6662, 0.1666, 0.0577], ["Si", 0.8338, 0.5006, 0.0577], ["Si", 0.9998, 0.8327, 0.0578], ["Si", 1.0, 0.3334, 0.0577], ["C", 0.1667, 0.5, 0.072], ["C", 0.3333, 0.8333, 0.072], ["C", 0.1667, 1.0, 0.072], ["C", 0.3333, 0.3333, 0.072], ["C", 0.5, 0.6667, 0.072], ["C", 0.5, 0.1667, 0.072], ["C", 0.6667, 0.5, 0.072], ["C", 0.8333, 0.8333, 0.072], ["C", 0.6667, 1.0, 0.072], ["C", 0.8333, 0.3333, 0.072], ["C", 0.0, 0.6667, 0.072], ["C", 0.0, 0.1667, 0.072], ["Si", 0.1667, 0.5, 0.1154], ["Si", 0.3333, 0.8333, 0.1154], ["Si", 0.1667, 1.0, 0.1154], ["Si", 0.3333, 0.3333, 0.1154], ["Si", 0.5, 0.6667, 0.1154], ["Si", 0.5, 0.1667, 0.1154], ["Si", 0.6667, 0.5, 0.1154], ["Si", 0.8333, 0.8333, 0.1154], ["Si", 0.6667, 1.0, 0.1154], ["Si", 0.8333, 0.3333, 0.1154], ["Si", 0.0, 0.6667, 0.1154], ["Si", 0.0, 0.1667, 0.1154], ["C", 0.1667, 0.6667, 0.1298], ["C", 0.3333, 0.0, 0.1298], ["C", 0.1667, 0.1667, 0.1298], ["C", 0.3333, 0.5, 0.1298], ["C", 0.5, 0.8333, 0.1298], ["C", 0.5, 0.3333, 0.1298], ["C", 0.6667, 0.6667, 0.1298], ["C", 0.8333, 0.0, 0.1298], ["C", 0.6667, 0.1667, 0.1298], ["C", 0.8333, 0.5, 0.1298], ["C", 0.0, 0.8333, 0.1298], ["C", 0.0, 0.3333, 0.1298], ["Si", 0.1667, 0.6667, 0.173], ["Si", 0.3333, 0.0, 0.173], ["Si", 0.1667, 0.1667, 0.173], ["Si", 0.3333, 0.5, 0.173], ["Si", 0.5, 0.8333, 0.173], ["Si", 0.5, 0.3333, 0.173], ["Si", 0.6667, 0.6667, 0.173], ["Si", 0.8333, 0.0, 0.173], ["Si", 0.6667, 0.1667, 0.173], ["Si", 0.8333, 0.5, 0.173], ["Si", 0.0, 0.8333, 0.173], ["Si", 0.0, 0.3333, 0.173], ["C", 1.0, 0.5, 0.1873], ["C", 0.1667, 0.8333, 0.1873], ["C", 0.0, 0.0, 0.1873], ["C", 0.1667, 0.3333, 0.1873], ["C", 0.3333, 0.6667, 0.1873], ["C", 0.3333, 0.1667, 0.1873], ["C", 0.5, 0.5, 0.1873], ["C", 0.6667, 0.8333, 0.1873], ["C", 0.5, 1.0, 0.1873], ["C", 0.6667, 0.3333, 0.1873], ["C", 0.8333, 0.6667, 0.1873], ["C", 0.8333, 0.1667, 0.1873], ["Si", 1.0, 0.5, 0.2307], ["Si", 0.1667, 0.8333, 0.2307], ["Si", 0.0, 0.0, 0.2307], ["Si", 0.1667, 0.3333, 0.2307], ["Si", 0.3333, 0.6667, 0.2307], ["Si", 0.3333, 0.1667, 0.2307], ["Si", 0.5, 0.5, 0.2307], ["Si", 0.6667, 0.8333, 0.2307], ["Si", 0.5, 1.0, 0.2307], ["Si", 0.6667, 0.3333, 0.2307], ["Si", 0.8333, 0.6667, 0.2307], ["Si", 0.8333, 0.1667, 0.2307], ["C", 0.1667, 0.6667, 0.2452], ["C", 0.3333, 0.0, 0.2452], ["C", 0.1667, 0.1667, 0.2452], ["C", 0.3333, 0.5, 0.2452], ["C", 0.5, 0.8333, 0.2452], ["C", 0.5, 0.3333, 0.2452], ["C", 0.6667, 0.6667, 0.2452], ["C", 0.8333, 0.0, 0.2452], ["C", 0.6667, 0.1667, 0.2452], ["C", 0.8333, 0.5, 0.2452], ["C", 0.0, 0.8333, 0.2452], ["C", 0.0, 0.3333, 0.2452], ["H", 0.1667, 0.6667, 0.2697], ["H", 0.3333, 0.0, 0.2697], ["H", 0.1667, 0.1667, 0.2697], ["H", 0.3333, 0.5, 0.2697], ["H", 0.5, 0.8333, 0.2697], ["H", 0.5, 0.3333, 0.2697], ["H", 0.6667, 0.6667, 0.2697], ["H", 0.8333, 0.0, 0.2697], ["H", 0.6667, 0.1667, 0.2697], ["H", 0.8333, 0.5, 0.2697], ["H", 0.0, 0.8333, 0.2697], ["H", 0.0, 0.3333, 0.2697], ["Be", 0.5443, 0.6179, 0.7812], ["Ta", 0.1399, 0.9322, 0.7365], ["O", 0.6459, 0.8323, 0.9628], ["Ta", 0.1105, 0.7737, 0.8124], ["O", 0.009, 0.7944, 0.7102], ["Ta", 0.9792, 0.2819, 0.9331], ["O", 0.9845, 0.4906, 0.6677], ["O", 0.4787, 0.1301, 0.8113], ["Ta", 0.8084, 0.3696, 0.6944], ["Ta", 0.2814, 0.4285, 0.8815], ["O", 0.2166, 0.1281, 0.7243], ["O", 0.6248, 0.1533, 0.7108], ["O", 0.7434, 0.7042, 0.8454], ["O", 0.4998, 0.8258, 0.7124], ["O", 0.1409, 0.4239, 0.9058], ["O", 0.8238, 0.0422, 0.7207], ["Be", 0.3196, 0.7945, 0.8475], ["O", 0.9737, 0.9512, 0.7508], ["O", 0.6646, 0.044, 0.8151], ["O", 0.5166, 0.7086, 0.8063], ["Be", 0.5372, 0.9786, 0.8857], ["O", 0.4802, 0.853, 0.8584], ["O", 0.4552, 0.6612, 0.9053], ["O", 0.4869, 0.1723, 0.9168], ["Ta", 0.9771, 0.8459, 0.929], ["O", 0.7884, 0.9458, 0.8618], ["O", 0.4112, 0.3741, 0.8992], ["O", 0.39, 0.8914, 0.9112], ["O", 0.86, 0.3526, 0.9121], ["O", 0.3337, 0.1357, 0.8615], ["Be", 0.029, 0.7263, 0.8748], ["O", 0.6699, 0.3334, 0.6637], ["Ta", 0.7743, 0.5737, 0.8243], ["Ta", 0.4977, 0.8115, 0.9354], ["Be", 0.9527, 0.2198, 0.7363], ["O", 0.636, 0.3907, 0.8448], ["O", 0.6909, 0.3593, 0.9635], ["O", 0.1713, 0.984, 0.9154], ["O", 0.1996, 0.6517, 0.7165], ["O", 0.3998, 0.4468, 0.7113], ["Be", 0.5836, 0.1056, 0.8314], ["O", 0.8352, 0.1738, 0.9635], ["O", 0.1493, 0.7965, 0.6642], ["O", 0.0257, 0.9793, 0.6652], ["O", 0.9556, 0.6205, 0.8453], ["Ta", 0.5461, 0.3045, 0.7866], ["O", 0.505, 0.4892, 0.9594], ["Be", 0.8853, 0.3977, 0.7643], ["O", 0.2584, 0.7156, 0.8157], ["Ta", 0.5171, 0.2635, 0.8793], ["O", 0.8203, 0.84, 0.9088], ["O", 0.6079, 0.5177, 0.7927], ["O", 0.1557, 0.3251, 0.6639], ["O", 0.5823, 0.1275, 0.8668], ["Ta", 0.684, 0.8885, 0.8238], ["O", 0.2009, 0.8199, 0.8608], ["O", 0.8604, 0.6905, 0.6645], ["Be", 0.3275, 0.1235, 0.8233], ["Ta", 0.2407, 0.2842, 0.6979], ["Be", 0.1016, 0.3719, 0.7809], ["O", 0.7528, 0.3756, 0.7859], ["O", 0.6457, 0.9629, 0.9084], ["Ta", 0.66, 0.0101, 0.6916], ["O", 0.53, 0.5627, 0.6656], ["O", 0.3408, 0.1512, 0.9648], ["O", 0.172, 0.9713, 0.8222], ["O", 0.3283, 0.2106, 0.667], ["O", 0.5148, 0.9975, 0.6635], ["O", 0.996, 0.2054, 0.7721], ["O", 0.9844, 0.4844, 0.962], ["O", 0.0075, 0.867, 0.8717], ["O", 0.0548, 0.4791, 0.7675], ["Be", 0.5246, 0.4475, 0.9276], ["O", 0.8134, 0.1706, 0.6663], ["Be", 0.8343, 0.6708, 0.7008], ["O", 0.3517, 0.2638, 0.8051], ["O", 0.666, 0.8564, 0.6662], ["Be", 0.3337, 0.608, 0.8143], ["Be", 0.1254, 0.4988, 0.7336], ["O", 0.5232, 0.6402, 0.7479], ["Be", 0.4526, 0.7113, 0.8729], ["O", 0.1148, 0.3415, 0.7223], ["Be", 0.7972, 0.9847, 0.8986], ["Be", 0.0216, 0.8322, 0.6737], ["Be", 0.4748, 0.1109, 0.7254], ["Be", 0.265, 0.3333, 0.8169], ["O", 0.4899, 0.2283, 0.7489], ["O", 0.9191, 0.6847, 0.7939], ["O", 0.9865, 0.9671, 0.9623], ["Ta", 0.829, 0.4842, 0.9334], ["O", 0.4801, 0.976, 0.9641], ["O", 0.8301, 0.9315, 0.7974], ["O", 0.2473, 0.4487, 0.7994], ["O", 0.2024, 0.2989, 0.8505], ["O", 0.7461, 0.75, 0.7128], ["Ta", 0.5382, 0.6593, 0.7056], ["Be", 0.8484, 0.8376, 0.8701], ["Be", 0.9455, 0.0438, 0.7758], ["O", 0.9384, 0.1281, 0.9093], ["O", 0.1729, 0.8472, 0.9628], ["Be", 0.1745, 0.6602, 0.68], ["O", 0.8712, 0.3184, 0.7318], ["O", 0.6604, 0.4524, 0.9097], ["Ta", 0.3345, 0.0072, 0.9378], ["O", 0.1716, 0.8513, 0.7719], ["O", 0.3377, 0.9534, 0.7233], ["O", 0.1334, 0.3139, 0.9619], ["O", 0.307, 0.6586, 0.6646], ["O", 0.8589, 0.6706, 0.9607], ["Be", 0.3406, 0.8059, 0.7192], ["O", 0.3453, 0.6805, 0.9624], ["Be", 0.8479, 0.9105, 0.7267], ["O", 0.9708, 0.6685, 0.91], ["O", 0.7965, 0.5146, 0.7127], ["O", 0.3493, 0.5844, 0.8526], ["Be", 0.1743, 0.964, 0.8607]]}, "definitions": "The barrier for holes is the channel's valence edge less the insulator's, and that for electrons is the insulator's conduction edge less the channel's. By our own rule, the glass's valence edge passes over one filled level for every 20 anions, which in oxides usually puts it 0.2 to 0.7 eV under the highest, and with nitrogen can put it further. Its conduction edge passes over up to as many empty levels that are spread over fewer than ten atoms.", "run_times": ["r²SCAN and HSE06 on the channel's crystal (8 atoms): 8 s on 16 vCPUs (Intel Xeon).", "melt, quench and vibrations of the glass with PET-MAD, 6 runs (117 atoms): 2,863 to 4,003 s each on 4 vCPUs (AMD EPYC).", "r²SCAN relaxation of the glass in the DFT code, 6 runs (117 atoms): 340 to 501 s each on 16 vCPUs (AMD EPYC, Intel Xeon).", "levels of the glass in the DFT code, once with HSE06 and twice with dielectric-dependent PBE0, 6 runs (117 atoms): 192 to 860 s each on 16 vCPUs (AMD EPYC, Intel Xeon).", "melt and quench of the insulator on the channel with PET-MAD, 10 runs (284 atoms): 579 to 1,883 s each on 16 vCPUs (AMD EPYC, Intel Xeon).", "r²SCAN relaxation of the stack in the DFT code, 10 runs (380 atoms): 166 to 688 s each on 16 vCPUs (Intel Xeon)."]}